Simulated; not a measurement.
{"material": "amorphous Si₉₅Al₅ oxide", "family": "silicate glasses and oxynitrides", "design": {"base": "Si", "second": "Al", "second_percent": 5, "third": null, "third_percent": 0, "fourth": null, "fourth_percent": 0, "nitrogen": 0}, "nominal_atomic_percent": {"Al": 1.68, "O": 66.39, "Si": 31.93}, "method": "One cell of this glass, which learned potentials quenched from the melt and DFT then relaxed. One cell's values scatter about the glass's. Springs kept the hot anions from pairing. So fast a quench leaves more disorder than a real glass has, and the composition may really crystallise or unmix. VASP then calculated the cells in r²SCAN+rVV10 at one k-point, without spin. A cell counts as relaxed if no force is over 0.15 eV/Å. A learned potential proposes how the ions follow a strain or a field, and directions in which it slides are pinned. That can leave one cell's modulus a fifth too high. The moduli are Voigt's averages, an upper bound. Neighbours are counted within 1.32 times the cation's usual distance to its three nearest anions, and their means are over the cations. The mean bond length averages each kind of bond's median. The formation energy is from the elements' crystals and molecules, whose runs had their own cutoff and k-meshes, with no correction. The electrons' responses are plain r²SCAN's. The spectrum is of independent electrons on a finer mesh, with the empty bands raised by HSE06's shift. Tauc's line is fitted where α is 30,000 to 200,000 per cm, and no gap is given where it ends well below the cells' lowest transitions. The index is at 633 nm, from ε∞ in a finite field, with that spectrum's dispersion.", "check_against_measurements": {"summary": "Against measurements on dense films and bulk glasses of oxides and oxynitrides, this method's mean error, and its root-mean-square error in a change, were: density 1% low and 5% (45 cases); Young's modulus 18% low and 21% (29 cases); index 1% high and 3% (34 cases); dielectric constant κ 3% low and 37% (76 cases); Tauc gap 13% low and 23% (31 cases, and 1 with no value). Over amorphous materials of all sorts, they were 1% high and 2% for 50 bond lengths, and 1% high and 13% for 53 coordination numbers. No formation energy or thermal conductivity was compared.", "properties": {"density": {"bar": "met", "least_change_taken_as_resolved": "12%"}, "Young's modulus": {"bar": "missed, with an error in a change of 21% (23% among films), against a bar of 11% and 64% for predicting no change", "least_change_taken_as_resolved": "26%"}, "refractive index": {"bar": "missed, with an error in a change of 4.1% among films, against a bar of 3.5% and 19% for predicting no change", "least_change_taken_as_resolved": "7%"}, "dielectric constant κ": {"bar": "missed, with an error in a change of 37% (45% among films), against a bar of 15% and 90% for predicting no change", "least_change_taken_as_resolved": "57%"}, "Tauc gap": {"bar": "missed, with an error in a change of 23%, against a bar of 9% and 39% for predicting no change", "least_change_taken_as_resolved": "26%"}, "mean bond length": {"bar": "missed, with an error in a change of 2.7% among films, against a bar of 2% and 22% for predicting no change", "least_change_taken_as_resolved": "4%"}, "mean coordination number": {"bar": "missed, with an error in a change of 13% (15% among films), against a bar of 10% and 69% for predicting no change", "least_change_taken_as_resolved": "17%"}}}, "atoms_in_the_cell": {"Al": 2, "O": 67, "Si": 32}, "density_g_per_cm3": 2.219, "youngs_modulus_gpa": 72.852, "mean_coordination": 4.0, "mean_bond_length_angstrom": 1.624, "formation_energy_ev_per_atom": -2.986, "bulk_modulus_gpa": 44.856, "shear_modulus_gpa": 29.631, "failures": [], "structure_from_the_learned_potential": {"cubic_cell_side_angstrom": 11.498, "positions_angstrom": {"Al": [[8.149, 11.471, 4.84], [2.846, 1.608, 11.411]], "O": [[1.611, 1.512, 4.532], [5.823, 3.576, 4.39], [6.469, 11.082, 4.603], [7.057, 6.286, 6.776], [5.072, 9.078, 8.585], [1.74, 7.335, 3.264], [6.579, 8.658, 1.76], [7.079, 7.492, 9.683], [8.393, 10.668, 1.774], [5.813, 2.001, 8.916], [7.682, 3.184, 2.496], [6.551, 3.036, 11.158], [4.58, 1.273, 11.229], [1.539, 9.398, 0.844], [10.968, 8.251, 4.378], [9.54, 1.598, 1.437], [1.807, 10.826, 3.046], [7.858, 9.805, 9.373], [3.122, 5.246, 2.406], [2.619, 7.12, 0.724], [3.355, 3.328, 5.3], [5.309, 3.844, 1.856], [2.742, 8.712, 10.021], [9.111, 0.648, 8.808], [7.809, 3.796, 7.241], [6.38, 5.721, 11.467], [4.847, 10.38, 2.648], [2.329, 1.98, 9.78], [3.842, 0.182, 4.567], [0.594, 9.129, 7.381], [5.239, 4.423, 6.76], [8.354, 0.681, 6.396], [9.778, 4.537, 5.696], [2.711, 2.792, 1.264], [8.319, 7.628, 4.875], [3.798, 0.637, 7.968], [9.155, 10.09, 4.598], [11.078, 10.93, 1.689], [1.82, 0.416, 0.576], [9.856, 5.064, 8.302], [1.27, 7.034, 5.801], [8.574, 8.618, 0.119], [1.413, 11.419, 8.327], [4.157, 4.48, 11.417], [9.705, 7.509, 9.6], [4.553, 6.833, 9.687], [4.279, 7.703, 2.679], [4.262, 9.138, 0.506], [7.258, 8.843, 7.02], [0.71, 3.746, 5.269], [1.658, 10.714, 5.706], [10.826, 11.462, 6.854], [5.413, 1.852, 6.313], [6.361, 5.067, 9.001], [0.363, 6.755, 8.241], [7.077, 0.503, 10.628], [9.096, 8.279, 2.577], [5.578, 1.411, 2.913], [9.557, 11.164, 11.072], [11.304, 5.72, 3.914], [10.108, 2.509, 7.354], [2.883, 7.691, 7.718], [6.247, 11.21, 7.776], [1.86, 2.233, 7.143], [10.239, 3.397, 3.334], [8.723, 1.275, 3.876], [9.483, 7.375, 7.105]], "Si": [[2.926, 6.866, 2.3], [9.425, 3.953, 7.162], [8.411, 11.39, 9.986], [0.564, 7.08, 4.343], [3.559, 4.085, 1.398], [8.022, 7.52, 6.432], [4.911, 3.262, 5.694], [0.739, 10.704, 7.045], [2.336, 1.255, 8.37], [1.2, 10.835, 1.535], [1.879, 2.697, 5.594], [9.092, 2.362, 2.819], [3.813, 8.099, 8.976], [6.041, 6.3, 9.968], [8.121, 9.075, 1.603], [5.227, 0.01, 3.733], [9.612, 0.947, 7.29], [5.741, 4.267, 0.249], [6.18, 2.891, 2.989], [10.256, 6.64, 8.316], [6.628, 4.872, 7.422], [9.673, 0.004, 1.172], [2.754, 8.637, 0.134], [5.009, 8.969, 1.936], [6.492, 9.686, 8.132], [5.927, 1.661, 10.499], [2.231, 0.026, 4.428], [10.88, 4.293, 4.525], [1.304, 7.684, 7.277], [8.4, 8.289, 10.097], [9.409, 8.61, 4.134], [5.317, 1.048, 7.705]]}}, "structure_relaxed_by_dft": {"cubic_cell_side_angstrom": 11.485, "positions_angstrom": {"Al": [[8.132, 11.459, 4.833], [2.85, 1.592, 11.413]], "O": [[1.588, 1.502, 4.544], [5.813, 3.581, 4.384], [6.456, 11.064, 4.604], [7.06, 6.275, 6.774], [5.071, 9.072, 8.562], [1.736, 7.326, 3.245], [6.574, 8.645, 1.776], [7.076, 7.485, 9.661], [8.37, 10.67, 1.766], [5.8, 2.003, 8.91], [7.674, 3.191, 2.483], [6.56, 3.028, 11.146], [4.581, 1.267, 11.234], [1.544, 9.376, 0.857], [10.967, 8.256, 4.372], [9.535, 1.602, 1.432], [1.791, 10.798, 3.061], [7.857, 9.796, 9.348], [3.13, 5.239, 2.392], [2.627, 7.107, 0.707], [3.34, 3.325, 5.288], [5.301, 3.833, 1.848], [2.738, 8.728, 9.999], [9.107, 0.655, 8.796], [7.786, 3.777, 7.235], [6.37, 5.721, 11.464], [4.834, 10.375, 2.638], [2.337, 1.97, 9.784], [3.833, 0.191, 4.561], [0.588, 9.104, 7.38], [5.218, 4.427, 6.757], [8.34, 0.686, 6.385], [9.751, 4.542, 5.692], [2.711, 2.776, 1.274], [8.324, 7.612, 4.857], [3.79, 0.626, 7.961], [9.138, 10.084, 4.589], [11.057, 10.909, 1.697], [1.822, 0.404, 0.591], [9.826, 5.053, 8.299], [1.271, 7.02, 5.788], [8.544, 8.62, 0.111], [1.399, 11.405, 8.328], [4.157, 4.458, 11.388], [9.704, 7.504, 9.59], [4.546, 6.843, 9.693], [4.271, 7.699, 2.674], [4.267, 9.124, 0.494], [7.264, 8.835, 6.999], [0.694, 3.744, 5.28], [1.673, 10.693, 5.721], [10.811, 11.439, 6.838], [5.398, 1.856, 6.302], [6.343, 5.063, 8.997], [0.373, 6.723, 8.229], [7.067, 0.488, 10.61], [9.106, 8.284, 2.562], [5.572, 1.414, 2.911], [9.551, 11.15, 11.056], [11.288, 5.719, 3.909], [10.102, 2.507, 7.336], [2.886, 7.683, 7.702], [6.246, 11.205, 7.761], [1.859, 2.233, 7.146], [10.229, 3.389, 3.338], [8.691, 1.275, 3.861], [9.487, 7.364, 7.092]], "Si": [[2.925, 6.856, 2.286], [9.401, 3.946, 7.156], [8.407, 11.377, 9.969], [0.568, 7.078, 4.33], [3.557, 4.074, 1.387], [8.023, 7.507, 6.416], [4.897, 3.268, 5.686], [0.736, 10.679, 7.046], [2.332, 1.249, 8.371], [1.192, 10.81, 1.546], [1.866, 2.696, 5.597], [9.078, 2.364, 2.811], [3.811, 8.1, 8.961], [6.033, 6.299, 9.962], [8.111, 9.072, 1.601], [5.218, 0.014, 3.727], [9.603, 0.947, 7.276], [5.744, 4.258, 0.244], [6.175, 2.895, 2.986], [10.251, 6.623, 8.309], [6.613, 4.865, 7.418], [9.66, 0.006, 1.169], [2.754, 8.629, 0.125], [5.005, 8.963, 1.932], [6.491, 9.679, 8.104], [5.923, 1.653, 10.492], [2.224, 0.02, 4.435], [10.858, 4.297, 4.527], [1.307, 7.661, 7.268], [8.395, 8.283, 10.077], [9.409, 8.607, 4.124], [5.307, 1.051, 7.696]]}}, "run_times": ["melt and quench on the learned potential PET-MAD-S 1.6 (with VASP's single points, to correct its pressure), 5 runs (101 atoms): 6,419 to 7,019 s each on 4 vCPUs (AMD EPYC).", "r²SCAN+rVV10 relaxation in VASP, 6 runs (99 to 101 atoms): 194 to 413 s each on 16 vCPUs (AMD EPYC, Intel Xeon).", "r²SCAN response to a field in VASP, 4 runs (101 atoms): 1,042 to 2,317 s each on 16 vCPUs (AMD EPYC).", "r²SCAN+rVV10 force constants in VASP, 4 runs (101 atoms): 458 to 808 s each on 16 vCPUs (AMD EPYC, Intel Xeon).", "r²SCAN+rVV10 elastic constants in VASP, 6 runs (99 to 101 atoms): 796 to 1,124 s each on 16 vCPUs (AMD EPYC).", "HSE06 levels in VASP, 4 runs (101 atoms): 151 to 207 s each on 16 vCPUs (AMD EPYC).", "r²SCAN optical spectrum in VASP, 4 runs (101 atoms): 514 to 1,076 s each on 16 vCPUs (AMD EPYC).", "r²SCAN response to a field in VASP (again, by damped steps, as the Born charges had missed their sum rule), 3 runs (101 atoms): 1,732 to 3,153 s each on 16 vCPUs (AMD EPYC, Intel Xeon).", "melt and quench on the learned potential PET-MAD-S 1.6 (99 atoms): 9,451 s on 4 vCPUs (AMD EPYC)."]}